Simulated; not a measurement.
{"formula": "C6H4CdN4S2", "space_group": "P2_1/m", "property": "phonon spectrum", "method": {"name": "harmonic phonons by finite displacements in r²SCAN+rVV10", "program": "The DFT code for the forces and phonopy 4.13 for the interpolation, with our own scripts for the force constants and sums", "known_error": "In our tests of r²SCAN on insulators without moments, the highest optical frequency at Γ, without any longitudinal shift, was typically 1.3% from the measured one (91 crystals) and the entropy at 298 K 1.2% (62), with nine in ten within about 6 and 4%, but one soft polar mode was 30% too low."}, "notes": ["The force constants are from frozen waves at 8 distinct wavevectors, on a superlattice that is at least 11 Å across.", "The LO–TO splitting is from Born charges and ε∞ found by perturbation theory with r²SCAN.", "The sums over the modes are given whether or not the crystal survives to each temperature, and leave out anharmonicity and thermal expansion.", "An instability between the calculated wavevectors could be missed, as could a weak one to a uniform strain.", "The Debye temperature is that of a Debye spectrum with the same mean frequency, and can lie far from the usual one, which rests on the sound waves.", "Wavevectors q are in the reciprocal axes of the conventional cell.", "The remaining notes are on the crystal's structure and ground state.", "The gap in r²SCAN+rVV10 is typically 20 to 30% too narrow, by our tests."], "caution": "Some of these results are doubtful; see the notes after them.", "structure": {"cell": {"a": 5.562, "b": 12.391, "c": 6.89, "beta": 104.61}, "sites": [["Cd", "2a", 0, 0, 0], ["C", "2e", 0.1017, 0.25, 0.1157], ["C", "2e", 0.5405, 0.25, 0.3883], ["C", "4f", 0.4214, 0.1548, 0.315], ["C", "4f", 0.4382, 0.0963, 0.8096], ["N", "4f", 0.2019, 0.1548, 0.1788], ["N", "4f", 0.3515, 0.6007, 0.1022], ["H", "2e", 0.718, 0.25, 0.4985], ["H", "2e", 0.9246, 0.25, 0.0045], ["H", "4f", 0.5026, 0.0769, 0.3641], ["S", "4f", 0.1488, 0.0874, 0.6842]], "relaxed_in": "r²SCAN+rVV10", "starting_structure": "a measured one from the Crystallography Open Database"}, "values": {"has_imaginary_modes": null, "highest_frequency_cm-1": 3192, "optical_frequencies_at_gamma_cm-1": [14, 41, 67, 69, 73, 78, 79, 86, 98, 98, 102, 104, 112, 118, 119, 120, 122, 124, 132, 132, 134, 135, 140, 153, 165, 167, 171, 190, 197, 198, 203, 217, 222, 235, 244, 361, 363, 419, 423, 475, 478, 479, 480, 482, 483, 483, 487, 666, 667, 693, 694, 722, 726, 815, 815, 816, 817, 827, 829, 996, 997, 998, 1005, 1026, 1029, 1038, 1038, 1089, 1089, 1107, 1108, 1158, 1161, 1226, 1226, 1283, 1283, 1390, 1392, 1430, 1432, 1498, 1500, 1597, 1598, 1620, 1626, 2107, 2108, 2113, 2114, 3175, 3176, 3178, 3178, 3183, 3185, 3191, 3192], "frequencies_at_zone_boundary_cm-1": {"q = (0, 1/2, 0)": [10, 10, 26, 26, 52, 52, 66, 66, 82, 82, 91, 91, 104, 104, 109, 109, 116, 116, 125, 125, 127, 127, 131, 131, 140, 140, 161, 161, 169, 169, 196, 196, 200, 200, 219, 219, 243, 243, 362, 362, 421, 421, 477, 477, 479, 479, 483, 483, 486, 486, 668, 668, 694, 694, 724, 724, 815, 815, 817, 817, 828, 828, 996, 996, 1002, 1002, 1027, 1027, 1038, 1038, 1089, 1089, 1108, 1108, 1159, 1159, 1227, 1227, 1283, 1283, 1391, 1391, 1431, 1431, 1499, 1499, 1598, 1598, 1626, 1626, 2107, 2107, 2114, 2114, 3175, 3175, 3178, 3178, 3184, 3184, 3191, 3191], "q = (0, 0, 1/2)": [15, 31, 40, 41, 52, 58, 61, 72, 79, 87, 90, 95, 98, 108, 110, 111, 117, 121, 123, 125, 125, 129, 132, 140, 143, 151, 156, 157, 166, 171, 188, 189, 194, 206, 216, 219, 235, 241, 362, 364, 422, 424, 476, 477, 478, 478, 482, 485, 485, 489, 666, 667, 692, 693, 726, 727, 815, 816, 816, 817, 827, 829, 994, 995, 998, 1005, 1028, 1030, 1038, 1038, 1089, 1090, 1105, 1105, 1159, 1160, 1225, 1230, 1283, 1284, 1391, 1392, 1432, 1433, 1498, 1498, 1598, 1598, 1620, 1622, 2104, 2112, 2113, 2121, 3175, 3176, 3178, 3178, 3184, 3185, 3191, 3192], "q = (1/2, 0, 1/2)": [28, 37, 48, 50, 56, 70, 71, 77, 82, 82, 84, 87, 92, 101, 110, 110, 116, 120, 126, 128, 135, 137, 146, 154, 154, 154, 162, 162, 163, 166, 182, 183, 189, 199, 226, 228, 247, 251, 361, 363, 424, 426, 473, 475, 476, 480, 481, 481, 484, 489, 666, 666, 693, 694, 728, 728, 810, 812, 814, 816, 825, 827, 996, 997, 998, 1005, 1026, 1029, 1038, 1038, 1088, 1090, 1105, 1106, 1158, 1160, 1225, 1226, 1283, 1283, 1389, 1392, 1430, 1432, 1498, 1499, 1598, 1598, 1620, 1620, 2120, 2122, 2130, 2133, 3175, 3176, 3178, 3178, 3184, 3185, 3191, 3192], "q = (1/2, 0, 0)": [30, 31, 41, 57, 57, 58, 62, 65, 76, 77, 88, 95, 95, 97, 104, 109, 112, 114, 121, 132, 132, 137, 146, 148, 150, 150, 157, 159, 167, 173, 191, 192, 193, 201, 227, 231, 246, 249, 363, 365, 422, 423, 472, 474, 474, 476, 482, 484, 486, 490, 665, 667, 692, 694, 725, 729, 810, 812, 814, 816, 826, 827, 994, 995, 998, 1005, 1028, 1030, 1037, 1038, 1089, 1089, 1105, 1106, 1159, 1160, 1224, 1228, 1283, 1283, 1390, 1391, 1430, 1432, 1498, 1499, 1598, 1599, 1620, 1621, 2115, 2124, 2130, 2145, 3175, 3176, 3178, 3178, 3184, 3185, 3191, 3192], "q = (1/2, 1/2, 1/2)": [32, 32, 55, 55, 67, 67, 73, 73, 78, 78, 86, 86, 95, 95, 112, 112, 115, 115, 127, 127, 141, 141, 146, 146, 157, 157, 162, 162, 163, 163, 183, 183, 194, 194, 225, 225, 250, 250, 362, 362, 426, 426, 474, 474, 477, 477, 481, 481, 487, 487, 666, 666, 694, 694, 728, 728, 811, 811, 815, 815, 826, 826, 996, 996, 1002, 1002, 1028, 1028, 1038, 1038, 1089, 1089, 1105, 1105, 1159, 1159, 1225, 1225, 1283, 1283, 1390, 1390, 1431, 1431, 1499, 1499, 1598, 1598, 1620, 1620, 2121, 2121, 2131, 2131, 3175, 3175, 3178, 3178, 3184, 3184, 3192, 3192], "q = (0, 1/2, 1/2)": [34, 34, 37, 37, 54, 54, 66, 66, 86, 86, 91, 91, 102, 102, 115, 115, 119, 119, 120, 120, 128, 128, 133, 133, 146, 146, 161, 161, 165, 165, 189, 189, 200, 200, 216, 216, 240, 240, 363, 363, 423, 423, 476, 476, 478, 478, 483, 483, 488, 488, 666, 666, 693, 693, 726, 726, 815, 815, 817, 817, 828, 828, 994, 994, 1002, 1002, 1029, 1029, 1038, 1038, 1089, 1089, 1105, 1105, 1159, 1159, 1228, 1228, 1283, 1283, 1391, 1391, 1432, 1432, 1498, 1498, 1598, 1598, 1621, 1621, 2107, 2107, 2118, 2118, 3176, 3176, 3178, 3178, 3184, 3184, 3192, 3192], "q = (1/2, 1/2, 0)": [34, 34, 53, 53, 56, 56, 65, 65, 77, 77, 85, 85, 94, 94, 108, 108, 116, 116, 124, 124, 136, 136, 146, 146, 153, 153, 156, 156, 171, 171, 191, 191, 197, 197, 228, 228, 249, 249, 364, 364, 423, 423, 473, 473, 475, 475, 483, 483, 488, 488, 666, 666, 693, 693, 727, 727, 811, 811, 816, 816, 827, 827, 994, 994, 1002, 1002, 1029, 1029, 1038, 1038, 1089, 1089, 1105, 1105, 1159, 1159, 1226, 1226, 1283, 1283, 1390, 1390, 1431, 1431, 1499, 1499, 1598, 1598, 1621, 1621, 2118, 2118, 2139, 2139, 3176, 3176, 3178, 3178, 3184, 3184, 3192, 3192]}, "dispersion_cm-1": {"(ζ, 0, 0)": {"ζ = 0": [0, 0, 0, 14, 41, 67, 69, 73, 78, 79, 86, 98, 99, 101, 106, 112, 118, "…", 3179, 3183, 3185, 3191, 3192], "ζ = 1/4*": [11, 14, 33, 40, 52, 62, 62, 72, 76, 84, 85, 92, 98, 100, 109, "…", 3178, 3183, 3185, 3191, 3192], "ζ = 1/2": [30, 31, 41, 57, 57, 58, 62, 65, 76, 77, 88, 95, 95, 97, 104, "…", 3178, 3184, 3185, 3191, 3192]}, "(0, ζ, 0)": {"ζ = 0": [0, 0, 0, 14, 41, 69, 70, 73, 78, 79, 86, 98, 98, 102, 104, 112, 119, "…", 3178, 3183, 3185, 3191, 3192], "ζ = 1/4*": [5, 13, 13, 27, 38, 65, 66, 72, 80, 83, 84, 96, 100, 103, 104, "…", 3178, 3178, 3184, 3185, 3191, 3192], "ζ = 1/2": [10, 10, 26, 26, 52, 52, 66, 66, 82, 82, 91, 91, 104, 104, 109, 109, 116, 116, 125, 125, 127, 127, 131, 131, 140, 140, 161, 161, 169, 169, "…", 2114, 2114, 3175, 3175, 3178, 3178, 3184, 3184, 3191, 3191]}, "(0, 0, ζ)": {"ζ = 0": [0, 0, 0, 14, 41, 67, 69, 73, 78, 79, 86, 98, 99, 101, 112, 117, 118, "…", 3179, 3183, 3185, 3191, 3192], "ζ = 1/4*": [13, 20, 30, 32, 43, 62, 65, 75, 75, 86, 88, 97, 99, 105, 113, "…", 3178, 3183, 3185, 3191, 3192], "ζ = 1/2": [15, 31, 40, 41, 52, 58, 61, 73, 79, 87, 90, 95, 98, 108, 110, "…", 3178, 3183, 3185, 3191, 3192]}}, "density_of_states": {"bin_width_cm-1": 200, "percent_of_modes": [33, 6, 10, 6, 8, 11, 6, 6, 2, 0, 4, 0, 0, 0, 0, 8]}, "mean_frequency_cm-1": 865, "mean_frequency_by_element_cm-1": {"Cd": 103, "C": 819, "N": 627, "H": 1679, "S": 231}, "debye_temperature_of_the_mean_frequency_K": 1659, "widest_gap_cm-1": 1028, "branch_groups": [{"branches": 30, "range_cm-1": [0, 173], "kinetic_energy_percent": {"N": 27, "C": 27, "S": 26, "Cd": 17}}, {"branches": 4, "range_cm-1": [182, 206], "kinetic_energy_percent": {"S": 30, "N": 27, "C": 27}}, {"branches": 4, "range_cm-1": [215, 256], "kinetic_energy_percent": {"N": 42, "C": 24, "S": 21, "Cd": 12}}, {"branches": 2, "range_cm-1": [361, 365], "kinetic_energy_percent": {"C": 55, "H": 31, "N": 14}}, {"branches": 2, "range_cm-1": [419, 426], "kinetic_energy_percent": {"N": 59, "C": 26, "H": 15}}, {"branches": 8, "range_cm-1": [472, 490], "kinetic_energy_percent": {"C": 73, "N": 22}}, {"branches": 2, "range_cm-1": [665, 669], "kinetic_energy_percent": {"N": 50, "C": 45}}, {"branches": 2, "range_cm-1": [692, 695], "kinetic_energy_percent": {"C": 70, "N": 23}}, {"branches": 2, "range_cm-1": [722, 729], "kinetic_energy_percent": {"H": 48, "C": 30, "N": 22}}, {"branches": 6, "range_cm-1": [809, 829], "kinetic_energy_percent": {"N": 31, "S": 27, "C": 22, "H": 20}}, {"branches": 4, "range_cm-1": [994, 1005], "kinetic_energy_percent": {"H": 72, "C": 27}}, {"branches": 2, "range_cm-1": [1026, 1030], "kinetic_energy_percent": {"H": 65, "C": 33}}, {"branches": 2, "range_cm-1": [1037, 1038], "kinetic_energy_percent": {"N": 65, "C": 31}}, {"branches": 2, "range_cm-1": [1088, 1090], "kinetic_energy_percent": {"C": 75, "H": 17}}, {"branches": 2, "range_cm-1": [1105, 1108], "kinetic_energy_percent": {"H": 60, "C": 22, "N": 18}}, {"branches": 2, "range_cm-1": [1158, 1161], "kinetic_energy_percent": {"C": 54, "H": 42}}, {"branches": 2, "range_cm-1": [1224, 1230], "kinetic_energy_percent": {"H": 65, "C": 26}}, {"branches": 2, "range_cm-1": [1283, 1284], "kinetic_energy_percent": {"C": 56, "N": 33, "H": 11}}, {"branches": 2, "range_cm-1": [1389, 1392], "kinetic_energy_percent": {"H": 86}}, {"branches": 2, "range_cm-1": [1430, 1435], "kinetic_energy_percent": {"N": 47, "H": 36, "C": 17}}, {"branches": 2, "range_cm-1": [1498, 1500], "kinetic_energy_percent": {"H": 49, "C": 43}}, {"branches": 2, "range_cm-1": [1597, 1599], "kinetic_energy_percent": {"C": 65, "N": 19, "H": 16}}, {"branches": 2, "range_cm-1": [1619, 1626], "kinetic_energy_percent": {"C": 74, "N": 13, "H": 13}}, {"branches": 4, "range_cm-1": [2104, 2147], "kinetic_energy_percent": {"C": 60, "N": 39}}, {"branches": 6, "range_cm-1": [3175, 3185], "kinetic_energy_percent": {"H": 92}}, {"branches": 2, "range_cm-1": [3191, 3192], "kinetic_energy_percent": {"H": 91}}], "zero_point_energy_meV_per_atom": 160.8, "vibrational_free_energy_meV_per_atom": {"50 K": 160, "100 K": 158, "200 K": 148, "298 K": 133, "600 K": 62, "1000 K": -74}, "vibrational_entropy_J_per_K_mol_atoms": {"50 K": 2.5, "100 K": 6.4, "200 K": 12.4, "298 K": 17.0, "600 K": 27.7, "1000 K": 37.6}, "isochoric_heat_capacity_J_per_K_mol_atoms": {"50 K": 3.9, "100 K": 7.2, "200 K": 10.4, "298 K": 12.8, "600 K": 17.8, "1000 K": 20.9}, "isochoric_specific_heat_at_298_K_J_per_g_K": 0.703, "mean_on_site_force_constant_N_per_m": {"Cd": 104, "C": 804, "N": 612, "H": 232, "S": 225}, "rms_displacement_along_one_axis_at_298_K_Å": null, "rms_displacement_along_one_axis_at_0_K_Å": null, "rms_displacement_by_axis_at_298_K_Å": null}, "ground_state": {"method": "r²SCAN+rVV10", "program": "dft", "energy_above_hull_meV_per_atom": 255, "magnetic_order": "none"}, "notes_on_the_results": {"notes": ["No mode is imaginary at the wavevectors that were calculated. Between them the interpolation dips to 8i cm⁻¹ in a few modes, which is probably its own error. Calculated directly at q = (1/8, 0, 0), where it gave 8i, the lowest mode is 12 cm⁻¹.", "The mode of 10 cm⁻¹ at q = (0, 1/2, 0) is within the calculation's noise of zero, and so might be imaginary.", "The optical frequencies at Γ are without the shift of the longitudinal modes, which takes none above the highest.", "The zone's boundary is listed only where a wave doubles the cell. The softest mode there has 43% of its kinetic energy on Cd, 21% on S, 18% on C and 17% on N. H moves furthest.", "The displacements are unsettled and may be far off, and the sums at 50 to 200 K are less sure than the rest, since they rest on the longest waves, which the interpolation makes too soft.", "The dispersion's lines are in the reciprocal axes of the conventional cell, and run from Γ up to the wave that doubles the primitive cell. A point with * is interpolated, which is least sure for the lowest branches, and can make a real mode imaginary. At ζ = 0 the longitudinal modes have their shift for that direction. Here the interpolation may well make the lowest modes too soft. Only the lowest and the highest modes are listed, and … stands for the rest.", "The remaining notes are on the crystal's structure and ground state.", "Its volume ends 5% smaller than in the measured structure from which it began. The calculation leaves out thermal and zero-point expansion."]}, "run_times": {"this_property": ["r²SCAN+rVV10 single point, 279 runs: from 10 s (34 atoms, 48 k-points) to 4.0 min (272 atoms, 8 k-points) on 16 vCPUs, summing to 2.5 h.", "r²SCAN DFPT permittivity and Born charges with their ground state (34 atoms, 40 k-points, further k-points of its own for the field's response): 26 s on 16 vCPUs (AMD EPYC).", "phonopy, phonon spectrum and thermal properties from given force constants (34 atoms): 12 s on 4 vCPUs (AMD EPYC).", "phonopy, phonon density of states from given force constants (34 atoms): 3 s on 4 vCPUs (AMD EPYC).", "phonopy, phonon dispersion from given force constants (34 atoms): 2 s on 4 vCPUs (AMD EPYC).", "Together these used 40 vCPU-hours."]}}